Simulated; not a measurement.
{"formula": "Cs3HgMn2Cl9", "space_group": "R-3m", "property": "effective masses", "method": {"name": "r²SCAN+U+rVV10 without spin–orbit coupling or phonons, as the bare bands' conductivity masses, averaged over each edge's carriers at 300 K", "program": "The DFT code and BoltzTraP2 26.3.1"}, "notes": ["A carrier's mass is the harmonic mean over directions.", "The distance to the next band is the least at one k-point, among the states within 0.1 eV of the edge.", "Spin–orbit coupling on its heavy atoms can change the masses markedly.", "Spin–orbit coupling splits a degenerate valence top, and can make the holes' density-of-states mass lighter.", "The moments are held in their order, which a real crystal may have lost at 300 K. Another order, even of nearly the same energy, can halve or double a heavy mass.", "These masses can depend strongly on the U, and with the same U two codes differed by a quarter in one of our tests. Real carriers in such a crystal may hop as small polarons, which are left out.", "The remaining notes are on the crystal's structure and ground state.", "In our tests on five chlorides and bromides, the gap in r²SCAN with a U was up to 1.5 eV too narrow.", "r²SCAN+U+rVV10 can choose the wrong magnetic order, or give one to a crystal that really has none."], "caution": "Some of these results are doubtful; see the notes after them.", "structure": {"cell": {"a": 7.252, "c": 27.785}, "sites": [["Cs", "3a", 0, 0, 0], ["Cs", "6c", 0, 0, 0.2207], ["Hg", "3b", 0, 0, 0.5], ["Mn", "6c", 0, 0, 0.3839], ["Cl", "9e", 0.5, 0, 0], ["Cl", "18h", 0.164, 0.836, 0.5606]], "relaxed_in": "r²SCAN+U+rVV10 (U = 1.7 eV on Mn)", "starting_structure": "a calculated one, made by putting other elements into a structure from the Materials Project or the Crystallography Open Database and relaxing it with the learned potential PET-OMat"}, "values": {"electron_mass_mₑ": 0.72, "electron_masses_by_direction_mₑ": {"in the ab plane": 0.71, "along c": 0.74}, "electron_density_of_states_mass_mₑ": 0.67, "effective_density_of_conduction_states_at_300_K_per_cm3": 1.4e+19, "conduction_bottom_at": "Γ", "distance_to_the_next_conduction_band_of_its_spin_eV": 1.71, "hole_mass_mₑ": 5.1, "hole_masses_by_direction_mₑ": {"in the ab plane": 4.0, "along c": 11}, "hole_density_of_states_mass_mₑ": 11, "effective_density_of_valence_states_at_300_K_per_cm3": 9.4e+20, "valence_top_at": "Γ", "distance_to_the_next_valence_band_of_its_spin_eV": 0.0}, "ground_state": {"method": "r²SCAN+U+rVV10", "program": "dft", "energy_above_hull_meV_per_atom": 9, "magnetic_order": "antiferromagnetic"}, "notes_on_the_results": {"notes": ["Two bands of one spin meet at the valence top, to within 5 meV."], "on_the_method": {"known_error": "We have no test on magnets or on bands as narrow as its holes', whose masses depend strongly on the functional and the U, and whose real carriers often hop as small polarons."}}, "run_times": {"this_property": ["r²SCAN+U+rVV10 single point with band energies, 5 runs (15 atoms, 108 k-points, spin-polarised): from 35 s (bands at 28 k-points) to 3.7 min (bands at 320 k-points) on 16 vCPUs (Intel Xeon), summing to 7.8 min.", "BoltzTraP2, band interpolation and Boltzmann transport (15 atoms, 10 bands, 219 irreducible k-points): 5 s on 4 vCPUs (Intel Xeon).", "Together these used 2.1 vCPU-hours."]}}